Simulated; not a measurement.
{"formula": "Cs2KRhF6", "space_group": "Fm-3m", "property": "dielectric response", "method": {"name": "r²SCAN perturbation theory, at 0 K", "program": "dft", "known_error": "In our tests against measurements, in r²SCAN, electronic permittivities under 5, in transition metals' compounds, were typically 10% off (4 crystals), and static ones under 20 were 4% off (85, mostly measured at room temperature)."}, "notes": ["The indices and the reflectance, at normal incidence, hold well below the gap and above the vibrations, and the polarisability is by Clausius and Mossotti's relation.", "Tensors have x along a and y in the plane of a and b, and a Born tensor is that of the atom at its site's listed position, with a row for each direction of the field.", "The listed frequencies are harmonic, at Γ and transverse, with each degenerate set given once. Stability away from Γ wasn't calculated.", "The remaining notes are on the crystal's structure and ground state.", "In our tests on compounds of Rh, Ir, Pd, Pt or Au with oxygen or a halogen, the gap in r²SCAN was typically 30 to 50% narrower than HSE06's, which may itself be too wide."], "values": {"static_permittivity": 6.22, "electronic_permittivity": 2.42, "ionic_permittivity": 3.8, "refractive_index": 1.55, "principal_refractive_indices": [1.555, 1.555, 1.555], "birefringence": 0.0, "reflectance_below_the_gap": 0.047, "electronic_polarisability_Å3_per_formula_unit": 14.3, "static_permittivity_tensor": [[6.22, 0, 0], [0, 6.22, 0], [0, 0, 6.22]], "electronic_permittivity_tensor": [[2.42, 0, 0], [0, 2.42, 0], [0, 0, 2.42]], "born_charges_e": [{"site": "Cs", "mean": 1.34}, {"site": "K", "mean": 1.36}, {"site": "Rh", "mean": 2.47}, {"site": "F", "mean": -1.09, "tensor": [[-1.75, 0, 0], [0, -0.75, 0], [0, 0, -0.75]]}], "infrared_active_frequencies_cm-1": [77, 169, 260, 502], "permittivity_that_each_adds": [2.51, 0.82, 0.03, 0.44], "other_optical_frequencies_cm-1": [64, 73, 191, 211, 491, 535], "highest_polar_longitudinal_frequency_cm-1": 549}, "structure": {"cell": {"a": 9.062}, "sites": [["Cs", "8c", 0.25, 0.25, 0.25], ["K", "4a", 0, 0, 0], ["Rh", "4b", 0.5, 0.5, 0.5], ["F", "24e", 0.2804, 0, 0]], "relaxed_in": "r²SCAN", "starting_structure": "a calculated one from the Materials Project"}, "ground_state": {"method": "r²SCAN", "program": "dft", "energy_above_hull_meV_per_atom": 0, "magnetic_order": "none"}, "notes_on_the_results": {"notes": ["Of the 3.80 that the ions add to the mean permittivity, 2.51 comes from the vibration at 77 cm⁻¹ (kinetic energy 49% Cs, 22% Rh and 22% F), 0.82 from that at 169 cm⁻¹ (81% K and 16% F) and 0.44 from that at 502 cm⁻¹ (68% F and 31% Rh). The polar vibrations' mean frequency, weighted by what each adds and taken over inverse squares, is 92 cm⁻¹.", "The lowest optical vibration's kinetic energy is 100% Cs, and the highest one's 100% F.", "The structure's symmetry forbids piezoelectricity."]}, "run_times": {"this_property": ["r²SCAN DFPT Γ-point phonons, permittivity and Born charges with their ground state (10 atoms, 5×5×5 k-mesh, further k-points of its own for the field's response): 34 s on 16 vCPUs (Intel Xeon)."]}}